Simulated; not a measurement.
{"formula": "Sc5CCl8", "space_group": "C2/m", "property": "Bader charges", "method": {"name": "r²SCAN, with Bader's analysis of the density", "program": "our DFT code", "known_error": "In our tests on over 100 crystals, our DFT code's and VASP's mean charges of an element differed by 0.01 e in the median, and by about 0.3 e at most, in perchlorates, where our DFT code's match a calculation with all the electrons."}, "notes": ["Sites are numbered by element in the order of the structure's list, and are given only where an element's atoms differ by 0.05 e or more.", "A Bader charge is not an oxidation state: in a salt it's usually smaller, and in an alloy it also counts how the atoms share the space.", "Our own script averages the atoms' charges, and gives any maximum of the density on a bond between two like atoms of a non-metal or metalloid to those atoms.", "Electrons between the atoms, as in an electride, count as an atom's unless the density has a maximum there."], "structure": {"cell": {"a": 17.993, "b": 3.533, "c": 12.121, "beta": 130.18}, "sites": [["Sc", "2a", 0, 0, 0], ["Sc", "4i", 0.1609, 0, 0.6718], ["Sc", "4i", 0.4894, 0, 0.6143], ["C", "2c", 0, 0, 0.5], ["Cl", "4i", 0.0256, 0, 0.2331], ["Cl", "4i", 0.3016, 0, 0.437], ["Cl", "4i", 0.3271, 0, 0.1662], ["Cl", "4i", 0.3687, 0, 0.8938]], "relaxed_in": "r²SCAN", "starting_structure": "a calculated one from the Materials Project"}, "values": {"mean_charges_e": {"Sc": 1.72, "C": -2.41, "Cl": -0.77}, "charges_of_unlike_sites_e": {"Sc1": 1.83, "Sc2": 1.7, "Sc3": 1.68}, "mean_basin_volumes_Å3": {"Sc": 10.6, "C": 18.8, "Cl": 27.8}}, "ground_state": {"method": "r²SCAN", "program": "our DFT code", "energy_above_hull_meV_per_atom": 5, "magnetic_order": "none"}, "run_times": {"this_property": ["Our DFT code, r²SCAN single point with Bader charges (14 atoms, 320 k-points): 14 s on 16 vCPUs (AMD EPYC)."]}}